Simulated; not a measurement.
{"formula": "Sc2InAl", "space_group": "Pmmm", "property": "optical response and colour of a metal", "method": {"name": "r²SCAN", "program": "dft", "known_error": "In our tests on 21 metals, its reflectance near 633 nm missed the measured one by 4 percentage points in the median, but by 19 to 28 in copper, TiN and AuAl₂, and in an earlier test by 38 in VN."}, "notes": ["The spectrum is that of independent particles, without local fields or spin–orbit coupling. The free electrons' damping isn't calculated, but taken as 0.1 eV. The transitions between bands are smeared by 0.1 eV, and their lifetimes, which would smooth peaks and dips, are left out.", "A reflectance is a flat surface's at normal incidence, and the colour is that of its mirror reflection in daylight. They and ε are means over polarisations. The film is free-standing and has that mean ε, and the sunlight is AM1.5G. The sphere is far smaller than the wavelength, and a value for a range is a mean over photon energy.", "These are the figures of the magnetic order that is given, and can change much with that order. The plasma energy and colour can be far off if the moments are false.", "The lowest plasmon is taken as the first energy at which ε₁ rises through zero with an ε₂ under 2, or under 5 if that zero is sharp. The strongest peak of energy loss can lie far higher. Over 8 eV ε₁ often grazes zero, so the plasmon can be many eV wide, and another zero could have counted. Its energy hasn't been tested against measurement.", "The remaining notes are on the crystal's structure and ground state.", "r²SCAN can give a metal moments that are too large, or that the real one lacks, and can choose the wrong order."], "caution": "The crystal's structure or ground state is in some doubt; see the notes after the results.", "structure": {"cell": {"a": 3.136, "b": 4.27, "c": 6.209}, "sites": [["Sc", "2q", 0, 0, 0.2583], ["In", "1f", 0.5, 0.5, 0], ["Al", "1h", 0.5, 0.5, 0.5]], "relaxed_in": "r²SCAN", "starting_structure": "a calculated one from the Alexandria database"}, "values": {"unscreened_plasma_energy_of_free_electrons_eV": 3.35, "least_unscreened_plasma_energy_over_polarisations_eV": 2.69, "polarisation_of_plasmon_and_onset": "along a", "lowest_plasmon_eV": 13.6, "interband_onset_eV": null, "reflectance_percent": {"450 nm": 48, "550 nm": 48, "633 nm": 50, "650 nm": 50}, "permittivity_at_633_nm": {"ε1": 1.9, "ε2": 17}, "interband_ε2": {"0.5 eV": 63, "0.75 eV": 36, "1 eV": 26, "1.25 eV": 18, "1.5 eV": 17, "2 eV": 17, "3 eV": 15, "5 eV": 11}, "colour_CIELAB": {"L*": 75, "a*": 1, "b*": 0, "C*": 1}, "sunlight_absorbed_by_an_opaque_piece_percent": 46, "daylight_through_a_10_nm_film_percent": 27, "width_of_hyperbolic_range_eV": 0.0, "absorption_of_a_small_sphere_in_water_um2_per_um3": {"400 to 700 nm": 15, "700 to 1350 nm": 6.9}, "mean_interband_ε2_from_800_to_2500_nm": 29}, "ground_state": {"method": "r²SCAN", "program": "dft", "energy_above_hull_meV_per_atom": 14, "magnetic_order": "antiferromagnetic"}, "notes_on_the_results": {"notes": ["The free electrons' plasma energy is 3.35 eV (3.8 along a, 3.5 along b and 2.7 along c). The plasmon is given for light polarised along a, where the crystal conducts best. That polarisation's ε₁ first rises through zero at 1.34 eV, but with an ε₂ of 17 that is too damped to count as a plasmon. The lowest zero that is sharp, or has little loss, is the plasmon at 13.60 eV.", "Up to 8 eV, the mean ε₂ of the transitions between bands has a local peak of 11 at 5.0 eV. For light polarised along a, the ε₂ of the transitions between bands is already over 1 at 0.3 eV, the lowest energy that is looked at, so no onset is given. A clear window, in which it stays under 1 just above the plasmon, is looked for only where the plasmon lies under 5 eV.", "At 633 nm, by axis, ε is 4.1 + 17i along a, −0.47 + 17i along b and 2.2 + 18i along c. Depending on the polarisation, it reflects 47% along a, 52% along b and 50% along c, a contrast of 5 points.", "The absorption of a small sphere of it in water has no strong, clear peak between 0.5 and 5 eV, but rises to 44 μm² per μm³ by 5 eV. The sphere's plasmon needs ε₁ near −3.5 and a small ε₂.", "From 4.54 eV to 5.74 eV, ε₁ is negative for one polarisation and positive for another, and that is the widest of several such stretches. But to count as hyperbolic it has to be larger in size than ε₂ in both, and no such range is 0.05 eV wide. Within that stretch it comes nearest at 4.94 eV, where ε is −3.1 + 12i along a, 2.1 + 8.3i along b and −1.7 + 12i along c.", "The remaining notes are on the crystal's structure and ground state.", "Another structure of this formula, one from Alexandria in space group P4/mmm, lies 5 meV per atom below the crystal."]}, "run_times": {"this_property": ["r²SCAN single point with independent-particle optics (8 atoms, 1,280 k-points, 640-point k-mesh for the optics, 108 bands, k·p interpolation between the k-points, spin-polarised): 34 s on 16 vCPUs (AMD EPYC)."]}}